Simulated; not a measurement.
{"formula": "C8H6N2", "space_group": "P2_12_12_1", "property": "relaxed structure and formation energy", "method": {"name": "r²SCAN+rVV10", "program": "dft", "known_error": "On molecular and organic crystals with hydrogen in our tests, none with a Hubbard U, it put 14 formation energies 0.1 eV per atom below their measured enthalpies, and made volumes 5% too small, on average. Its competing phases and elements may have used any of our builds. Put on one zero, their energies agreed within 0.13 meV per atom in nine of ten, but about one magnetic run in fifty ended in another state."}, "notes": ["The hull is built from a list of measured and predicted phases of these elements, in the same method. Most of those were relaxed by a learned potential and then loosely by DFT, which in a few left the potential's cell as it was.", "The formation energy leaves out zero-point energy, which matters with so much hydrogen.", "The cohesive energy is relative to free atoms, and not to free molecules.", "An organic compound can lie far above the hull and still keep, since its bonds change only over high barriers.", "The groups are judged by their atoms' distances, and leave out bonds to metals.", "A label such as C1 counts that element's sites, in the structure's order.", "The formation energy is relative to graphite, H₂ molecules and N₂ molecules.", "Our list of phases has no other structure of this formula, so none was compared.", "In a crystal of molecules, the gap in r²SCAN+rVV10 was typically 35 to 45% narrower than by G₀W₀ in our tests."], "caution": "Some of these results are doubtful; see the notes after them.", "values": {"formation_energy_eV_per_atom": 0.048, "energy_above_hull_meV_per_atom": 231, "cohesive_energy_eV_per_atom": 5.28, "band_gap_eV": 2.76, "gap_is_direct": false, "least_direct_gap_eV": 2.83, "density_g_per_cm3": 1.44, "volume_Å3_per_atom": 9.4, "magnetic_order": "none", "covalent_groups_of_non_metals_per_formula_unit": {"C8H6N2": 1}, "dimensions_of_bonding": 0, "is_polar": false, "nearest_neighbours_Å": {"C–H": 1.08, "C–N": 1.31}, "neighbours": {"C1, C2, C5 and C8": "1 H at 1.08 to 1.09 Å and 2 C at 1.37 to 1.41 Å (C–C–C 120 to 121°)", "C3 and C4": "1 N at 1.36 Å and 2 C at 1.41 to 1.43 Å", "C6 and C7": "1 H at 1.08 to 1.09 Å, 1 N at 1.31 Å and 1 C at 1.41 Å (N–C–C 123°)", "H1, H2, H3, H4, H5 and H6": "1 C at 1.08 to 1.09 Å", "N1 and N2": "2 C at 1.31 to 1.36 Å (116° apart)"}, "lowest_mixture_of_other_formulas": [{"formula": "NH3", "space_group": "P2_13", "share_of_atoms": 0.5, "formation_energy_eV_per_atom": -0.365, "structure_is_from": "the Materials Project"}, {"formula": "C", "share_of_atoms": 0.5}], "energy_above_that_mixture_meV_per_atom": 231}, "structure": {"cell": {"a": 3.759, "b": 7.019, "c": 22.793}, "sites": [["C", "4a", -0.0092, 0.1474, 0.3562], ["C", "4a", -0.0936, 0.9088, 0.454], ["C", "4a", 0.196, 0.3419, 0.1018], ["C", "4a", 0.1484, 0.4623, 0.1517], ["C", "4a", 0.0885, 0.2086, 0.4111], ["C", "4a", 0.1254, 0.77, 0.7102], ["C", "4a", 0.0763, 0.8884, 0.6607], ["C", "4a", 0.0501, 0.0872, 0.46], ["H", "4a", 0.0148, 0.2383, 0.3178], ["H", "4a", 0.0462, 0.8229, 0.753], ["H", "4a", -0.1294, 0.8173, 0.4917], ["H", "4a", -0.0369, 1.0296, 0.6666], ["H", "4a", 0.1936, 0.3512, 0.4173], ["H", "4a", 0.3667, 0.8649, 1.0031], ["N", "4a", 0.3369, 0.1642, 0.1073], ["N", "4a", 0.2385, 0.4019, 0.2064]], "relaxed_in": "r²SCAN+rVV10", "before_relaxation": {"source": "a measured one from the Crystallography Open Database", "space_group": "P2_12_12_1", "cell": {"a": 4.021, "b": 7.187, "c": 23.095}, "sites": [["C", "4a", 0.0218, 0.1547, 0.361], ["C", "4a", 0.05, 0.893, 0.447], ["C", "4a", 0.0873, 0.345, 0.1059], ["C", "4a", 0.1023, 0.4767, 0.1499], ["C", "4a", 0.1499, 0.1977, 0.4126], ["C", "4a", 0.1503, 0.7346, 0.7086], ["C", "4a", 0.1621, 0.8644, 0.665], ["C", "4a", 0.1662, 0.0672, 0.4557], ["H", "4a", 0.0151, 0.2444, 0.332], ["H", "4a", 0.0577, 0.7687, 0.7439], ["H", "4a", 0.0622, 0.8054, 0.4765], ["H", "4a", 0.0751, 0.9822, 0.672], ["H", "4a", 0.2289, 0.3174, 0.4193], ["H", "4a", 0.2418, 0.9012, 0.9913], ["N", "4a", 0.2099, 0.17, 0.114], ["N", "4a", 0.2375, 0.4337, 0.2026]]}}, "measured": ["Measured at 270 K: a = 4.021 Å, b = 7.187 Å and c = 23.095 Å (Ranganathan et al., Acta Crystallographica E, 2010; COD 2227401). The relaxed volume is 9.9% smaller. In the measured cell, the relaxed fractional coordinates put the farthest atom 0.85 Å from its measured place. One C atom's 2 nearest C in the measured crystal lie at a mean of 1.39 Å, and in the relaxed one the same atoms lie at a mean of 1.42 Å. Either the calculation or the measurement may be at fault, since published coordinates are often much less sure than the cell."], "notes_on_the_results": {"notes": ["DFT reaches this structure both by itself and after a learned potential has taken the relaxation's first steps. No distortion of lower symmetry was looked for, except any that an order of spins or orbitals brings, so the crystal may be unstable against one.", "The crystal's relaxation moved far from the starting structure.", "Its volume ends 10% smaller and its cell's a ends 7% shorter than in the measured structure from which it began. The calculation leaves out thermal and zero-point expansion.", "The strongest bonds, judged by their lengths, form separate C₈H₆N₂ groups, and the shortest contact between those is H–H at 2.14 Å. Between atoms other than H it is C–N at 3.32 Å.", "No moments survive from a start with parallel spins.", "The band gap is indirect, from Γ to the zone-boundary point k = (0, 0.5, 0). The least direct gap lies at Γ. Here k is in the reciprocal axes of the conventional cell."]}, "run_times": {"relaxation_and_ground_state": ["The learned potential PET-MAD, first guess at the structure, which DFT may not use (64 atoms): 56 s on 4 vCPUs (AMD EPYC).", "r²SCAN+rVV10 single point, 2 runs (64 atoms, 18 k-points, spin-polarised): 28 to 36 s each on 16 vCPUs (Intel Xeon).", "r²SCAN+rVV10 relaxation, 5 runs (64 atoms): from 18 s (18 k-points, 2 steps) to 62 s (18 k-points, 17 steps) on 16 vCPUs (Intel Xeon), summing to 3.0 min.", "r²SCAN+rVV10 single point with band energies, 2 runs (64 atoms, 18 k-points): 20 s (bands at 21 k-points) and 37 s (bands at 60 k-points) on 16 vCPUs (Intel Xeon).", "Together these used 83 vCPU-minutes."]}}